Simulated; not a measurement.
{"formula": "Ba2La4Sb3O2", "space_group": "I4/mmm", "property": "Mössbauer parameters", "of": {"nucleus": "121Sb"}, "method": {"name": "r²SCAN+rVV10", "program": "dft", "known_error": "In our tests its isomer shifts missed 16 measured ones by 0.5 mm/s on average, and its quadrupole couplings missed 83 measured ones of various elements, three of them Sb's, by 10% in the median."}, "notes": ["The parameters are for atoms at rest. Velocities are for the γ ray of 37.13 keV. The coupling is eQVzz, for the ground level's tabulated quadrupole moment Q of −543 mb (Stone, IAEA, INDC(NDS)-0833, 2021). A site's number counts its element's sites in the structure's order.", "The isomer shift is against InSb, from the density at the nucleus by a straight line that is fitted to the measured shifts of 16 sites. In our tests that line put InSb itself at +0.47 mm/s, and not at zero. How well it ranks similar crystals hasn't been tested.", "Spin–orbit coupling is left out, which can move the gradients at and beside Sb. In our tests it moved some heavy elements' by next to nothing, and Bi's in Bi₂Se₃ by over half."], "structure": {"cell": {"a": 4.951, "c": 27.175}, "sites": [["Ba", "4e", 0, 0, 0.3038], ["La", "8g", 0, 0.5, 0.0792], ["Sb", "2a", 0, 0, 0], ["Sb", "4e", 0, 0, 0.1681], ["O", "4e", 0, 0, 0.405]], "relaxed_in": "r²SCAN+rVV10", "starting_structure": "a calculated one from the Alexandria database"}, "values": {"sites": {"Sb1": {"isomer_shift_mm_per_s": 1.49, "quadrupole_coupling_mm_per_s": -1.01, "Vzz_1e21_V_per_m2": 2.3, "asymmetry": 0, "Vzz_axis": "along c"}, "Sb2": {"isomer_shift_mm_per_s": 1.4, "quadrupole_coupling_mm_per_s": -0.48, "Vzz_1e21_V_per_m2": 1.09, "asymmetry": 0, "Vzz_axis": "along c (towards a neighbouring Ba)"}}, "mean_isomer_shift_mm_per_s": 1.43}, "ground_state": {"method": "r²SCAN+rVV10", "program": "dft", "energy_above_hull_meV_per_atom": 30, "magnetic_order": "none"}, "notes_on_the_results": {"notes": ["By Löwdin's projections, Sb1's valence shell holds 1.48 s and 3.81 p electrons, of which the p orbital along the axis of Vzz holds 1.20 electrons, and the two across it 1.30 each on average; Sb2's valence shell holds 1.52 s and 3.95 p electrons, of which the p orbital along the axis of Vzz holds 1.32 electrons, and the two across it 1.32 each on average. These counts move charge from anions to cations, so they compare only between sites with like neighbours, and to about 0.03 electron. In our tests an imbalance of under 0.2 electron followed the gradient poorly. In a few test crystals an s electron was worth about −19 mm/s of shift, and a p electron +1."]}, "run_times": {"this_property": ["r²SCAN+rVV10 single point with electric field gradients (11 atoms, 675 k-points): 16 s on 16 vCPUs (AMD EPYC).", "r²SCAN+rVV10 single point with electric field gradients (11 atoms, 256 k-points): 38 s on 4 vCPUs (AMD EPYC).", "r²SCAN+rVV10 single point (11 atoms, 256 k-points): 48 s on 4 vCPUs (AMD EPYC).", "Together these used 10 vCPU-minutes."]}}